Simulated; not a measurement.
{"formula": "CuZn4(TeO3)4Cl2", "space_group": "P-1", "property": "magnetic ground state among collinear orders", "method": {"name": "r²SCAN", "program": "dft", "known_error": "On insulators without a U in our tests, it told rightly whether a magnet has a net moment or is an antiferromagnet in 124 of 135, missed measured ordered moments by 0.4 μB on average, and gave an order to 9 of 22 that really have none. Its competing phases and elements may have used any of our builds. Put on one zero, their energies agreed within 0.13 meV per atom in nine of ten, but about one magnetic run in fifty ended in another state."}, "notes": ["The moments are spins alone, and a site's is that within a sphere whose radius is about 0.4 of its atom's shortest bond.", "A label such as O2 counts that element's sites, in the structure's order.", "The values with spin–orbit coupling rest on a further run, with no atom moved and the spins started along c. All the others leave it out."], "caution": "Some of these results are doubtful; see the notes after them.", "values": {"magnetic_order": "antiferromagnetic", "kind_of_order_is_decided_in_this_method": true, "net_moment_μB_per_formula_unit": 0.0, "site_moments_μB": {"Cu": [0.67, -0.67], "O2": [0.07, -0.07], "O5": [0.06, -0.06]}, "with_spin_orbit": {"sizes_of_spin_moments_μB": {"Cu": 0.66}}, "without_it_on_the_same_k_points": {"sizes_of_spin_moments_μB": {"Cu": 0.67}}, "list_of_orders": [{"order": "the ground state's order (spins opposed in all of the Cu–Cu pairs at 5.21 Å, none at 8.28 Å and none at 9.52 Å)", "energy_meV_per_magnetic_atom": -1.1}, {"order": "spins opposed in all of the Cu–Cu pairs at 5.21 Å, all at 8.28 Å and none at 9.52 Å", "energy_meV_per_magnetic_atom": -1.1}, {"order": "spins opposed in all of the Cu–Cu pairs at 5.21 Å, none at 8.28 Å and all at 9.52 Å", "energy_meV_per_magnetic_atom": -1.1}, {"order": "spins opposed in all of the Cu–Cu pairs at 5.21 Å, all at 8.28 Å and all at 9.52 Å", "energy_meV_per_magnetic_atom": -1.1}, {"order": "parallel spins", "energy_meV_per_magnetic_atom": 0}]}, "structure": {"cell": {"a": 5.207, "b": 8.276, "c": 9.524, "alpha": 101.7, "beta": 102.95, "gamma": 103.5}, "sites": [["Cu", "1a", 0, 0, 0], ["Zn", "2i", 0.0535, 0.9039, 0.3291], ["Zn", "2i", 0.4942, 0.6415, 0.3798], ["Te", "2i", 0.0872, 0.7135, 0.5959], ["Te", "2i", 0.4487, 0.8066, 0.0698], ["Cl", "2i", 0.2238, 0.4003, 0.1679], ["O", "2i", 0.1398, 0.141, 0.4367], ["O", "2i", 0.2059, 0.9094, 0.1522], ["O", "2i", 0.2348, 0.4678, 0.5268], ["O", "2i", 0.2336, 0.7625, 0.4362], ["O", "2i", 0.2689, 0.9851, 0.8968], ["O", "2i", 0.3488, 0.2242, 0.7514]], "relaxed_in": "r²SCAN", "starting_structure": "a calculated one from the Open Quantum Materials Database"}, "ground_state": {"method": "r²SCAN", "program": "dft", "energy_above_hull_meV_per_atom": 0}, "notes_on_the_results": {"notes": ["By their coarse meshes of k-points, the list's energies can be several meV off.", "Spins are opposed in all of the Cu–Cu pairs at 5.21 Å. The spins form alternating (100) layers, 4.9 Å apart.", "This is the lowest state found from nine collinear starts. The list's distances and energies, per Cu, are from rougher runs with fewer k-points, on the structure relaxed from parallel spins. With the full k-points, and relaxed only where that promised a gain, this state lies 1.1 meV per Cu below parallel spins. Relaxing this order promised next to no gain, so its structure is the one to which the parallel start relaxed. The list leaves out further states, from 0.0 up.", "Without a U, the gap in r²SCAN of a compound with moments on an open d shell can be several times too narrow."]}}